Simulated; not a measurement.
{"formula": "PtAg6Au5", "space_group": "Immm", "property": "electric field gradients and quadrupole couplings", "method": {"name": "r²SCAN", "program": "dft", "known_error": "These runs use's own PAW data, which differ from the ground state's."}, "notes": ["The gradients are for atoms at rest. Vzz is the tensor's principal value of largest size. A coupling is the size of eQVzz/h, for the isotope's tabulated quadrupole moment Q (Stone, IAEA, INDC(NDS)-0833, 2021). A site's number counts its element's sites in the structure's order.", "Spin–orbit coupling is left out, which can move the gradients at and beside Pt and Au. In our tests it moved some heavy elements' by next to nothing, and Bi's in Bi₂Se₃ by over half.", "We haven't compared a gradient at Pt with measurement, so the known error doesn't cover it."], "caution": "Some of these results are doubtful; see the notes after them.", "values": {"sites": {"Pt": {"Vzz_1e21_V_per_m2": 5.54, "asymmetry": 0.01}, "Ag1": {"Vzz_1e21_V_per_m2": -2.97, "asymmetry": 0.81}, "Ag2": {"Vzz_1e21_V_per_m2": -3.06, "asymmetry": 0.34}, "Au1": {"Vzz_1e21_V_per_m2": 7.12, "asymmetry": 0.01, "Vzz_axis": "along b", "isotope": "197Au", "quadrupole_coupling_size_MHz": 94.1, "highest_NQR_line_MHz": 47.1}, "Au2": {"Vzz_1e21_V_per_m2": 8.26, "asymmetry": 0.03, "Vzz_axis": "along b", "isotope": "197Au", "quadrupole_coupling_size_MHz": 109, "highest_NQR_line_MHz": 54.6}, "Au3": {"Vzz_1e21_V_per_m2": 10.1, "asymmetry": 0.08, "Vzz_axis": "along b", "isotope": "197Au", "quadrupole_coupling_size_MHz": 134, "highest_NQR_line_MHz": 66.9}}}, "structure": {"cell": {"a": 4.06, "b": 8.333, "c": 12.135}, "sites": [["Pt", "2a", 0, 0, 0], ["Ag", "4h", 0, 0.2523, 0.5], ["Ag", "8l", 0, 0.2486, 0.1657], ["Au", "2d", 0.5, 0, 0.5], ["Au", "4i", 0, 0, 0.3329], ["Au", "4j", 0.5, 0, 0.1645]], "relaxed_in": "r²SCAN", "starting_structure": "a calculated one from the Alexandria database"}, "ground_state": {"method": "r²SCAN", "program": "dft", "energy_above_hull_meV_per_atom": 5, "magnetic_order": "none"}, "notes_on_the_results": {"notes": ["At Au1, a coarser mesh of k-points changes the gradient by 13%.", "At Au2, a coarser mesh of k-points changes the gradient by 6%.", "By Löwdin's projections in the DFT code, Au1's d orbitals hold 9.79 electrons, and dxy + dx²−y² − (dxz + dyz)/2 − dz² is −0.01, with z along the axis of Vzz; Au2's d orbitals hold 9.79 electrons, and dxy + dx²−y² − (dxz + dyz)/2 − dz² is −0.02, with z along the axis of Vzz; Au3's d orbitals hold 9.77 electrons, and dxy + dx²−y² − (dxz + dyz)/2 − dz² is −0.02, with z along the axis of Vzz. These counts move charge from anions to cations, so they compare only between sites with like neighbours, and to about 0.03 electron. A positive imbalance makes Vzz more positive, but uneven p orbitals, which aren't counted, often outweigh it.", "The gradient at Pt is what is left of large parts that cancel.", "The gradient at Au1, Au2 and Au3 is less sure than the known error says. Those of linear gold(I) were 11 to 38% too small, and those of square-planar gold(III) up to 1.9 mm/s off, most of all where the measured one is near zero.", "At Pt, Ag1 and Ag2, a coarser mesh of k-points may change the gradient by up to a quarter, or by 0.04 × 10²¹ V/m² where it is small.", "Where the asymmetry is near 1, Vzz's sign and axis say little."]}, "run_times": {"this_property": ["r²SCAN single point with electric field gradients (12 atoms, 1,080 k-points): 92 s on 4 vCPUs (Intel Xeon).", "r²SCAN single point with electric field gradients on a coarser k-mesh as a check (12 atoms, 432 k-points): 36 s on 4 vCPUs (Intel Xeon).", "r²SCAN single point (12 atoms, 432 k-points): 52 s on 4 vCPUs (AMD EPYC).", "Together these used 12 vCPU-minutes."]}}